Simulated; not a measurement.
{"formula": "TaCoIrCu", "space_group": "F-43m", "property": "Mössbauer parameters", "of": {"nucleus": "193Ir"}, "method": {"name": "r²SCAN", "program": "dft", "known_error": "These runs use the DFT code's usual PAW data, as the ground state did."}, "notes": ["The hyperfine field rests on the calculated magnetic order, leaves out its orbital and dipolar parts, which can be as large, and isn't given as a value. It has hardly been tested at this nucleus, and may be several times off.", "Spin–orbit coupling is left out, which can move the gradients at and beside Ta and Ir. In our tests it moved some heavy elements' by next to nothing, and Bi's in Bi₂Se₃ by over half.", "The gradients are those of the magnetic state, whose order, uneven filling of the orbitals or slight distortion can give a site a gradient or an asymmetry that the structure's symmetry forbids.", "The remaining notes are on the crystal's structure and ground state.", "r²SCAN puts the magnetic metals Cr, Fe and Co too low in energy beside many of their compounds, so one that has been made can seem unstable, most of all where that element is among its competing phases.", "A non-collinear magnetic order, of which none was calculated, may be lower.", "r²SCAN can give a metal moments that are too large, or that the real one lacks, and can choose the wrong order."], "caution": "The crystal's structure or ground state is in some doubt; see the notes after the results.", "values": {"sites": {"Ir": {"isomer_shift_mm_per_s": 1.29, "quadrupole_splitting_mm_per_s": -0.32, "Vzz_1e21_V_per_m2": -2.07, "asymmetry": 0, "Vzz_axis": "along ⟨100⟩", "contact_hyperfine_field_T": null}}}, "structure": {"cell": {"a": 6.03}, "sites": [["Ta", "4a", 0, 0, 0], ["Co", "4c", 0.25, 0.25, 0.25], ["Ir", "4d", 0.75, 0.75, 0.75], ["Cu", "4b", 0.5, 0.5, 0.5]], "relaxed_in": "r²SCAN", "starting_structure": "a calculated one from the Alexandria database"}, "ground_state": {"method": "r²SCAN", "program": "dft", "energy_above_hull_meV_per_atom": 66, "magnetic_order": "antiferromagnetic"}, "notes_on_the_results": {"notes": ["The parameters are for atoms at rest. Velocities are for the γ ray of 73 keV. The splitting has the sign of eQVzz, for the ground level's tabulated quadrupole moment Q of +751 mb (Stone, IAEA, INDC(NDS)-0833, 2021).", "At Ir the calculation gives a contact hyperfine field of size 23.7 T.", "By Löwdin's projections in the DFT code, Ir's d orbitals hold 8.03 electrons, and dxy + dx²−y² − (dxz + dyz)/2 − dz² is 0.00, with z along the axis of Vzz. These counts move charge from anions to cations, so they compare only between sites with like neighbours, and to about 0.03 electron. A positive imbalance makes Vzz more positive, but uneven p orbitals, which aren't counted, often outweigh it.", "The isomer shift is against Ir metal, from the density at the nucleus by a straight line that is fitted to the measured shifts of 7 sites. So few sites make the known error itself unsure, and five of them are complex ions, which we calculated in salts of our own choice.", "The structure's symmetry would allow no gradient at Ir, but the magnetic order, or a distortion too slight to be shown, breaks that symmetry.", "The remaining notes are on the crystal's structure and ground state.", "In its magnetic order, a distortion strains the crystal by up to 2.2%, which is averaged out in the structure that is given."]}, "run_times": {"this_property": ["r²SCAN single point with electric field gradients (8 atoms, 3,528 k-points, spin-polarised): 2.4 min on 16 vCPUs (Intel Xeon).", "r²SCAN single point with electric field gradients on a coarser k-mesh as a check (8 atoms, 1,694 k-points, spin-polarised): 5.8 min on 4 vCPUs (Intel Xeon).", "r²SCAN single point (8 atoms, 2,048 k-points, spin-polarised): 3.8 min on 16 vCPUs (Intel Xeon).", "Together these used 2.0 vCPU-hours."]}}